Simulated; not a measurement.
{"formula": "NaZn2(SO3)2(OH)·H2O", "space_group": "P-1", "property": "one free layer's structure and bands, and the energy to peel it off the crystal", "method": {"name": "r²SCAN+rVV10, with HSE06 for the gap that is marked so", "program": "dft", "known_error": "In our tests its exfoliation energies lay within the wide scatter of measurements for three crystals and 35% under the one measurement for a fourth, the gaps of 11 monolayers were on average a fifth narrower than tunnelling spectra give on a substrate (which itself narrows them), and the ionisation energies of three dichalcogenides were within 0.15 eV of the usual values on a substrate, so that with the narrow gaps their affinities came out 0.4 to 0.6 eV too large, while wide-gap BN's ionisation energy was 1.5 eV too small. Those tests were all without HSE06."}, "notes": ["The layers touch through hydrogen atoms and may be held by hydrogen bonds, which hold none of the crystals in our tests.", "Here k is in the reciprocal vectors of the layer's cell.", "The layer's values leave out spin–orbit coupling.", "The shortest contact between the crystal's layers is H–O.", "The layer was relaxed with about 14 Å of vacuum between its images, keeping its symmetry, and wasn't tested for distortions or unstable vibrations. Its cell is converged to about 0.3% by its stress, with any steps made between relaxations in fixed cells.", "The space group and the ground state are the bulk crystal's, as are the sizes of the errors in the later notes, though their warnings about the method hold for the layer too.", "The remaining notes are on the crystal's structure and ground state.", "The gap in r²SCAN+rVV10 is typically 20 to 30% too narrow, by our tests."], "caution": "Some of these results are doubtful; see the notes after them.", "values": {"exfoliation_energy_meV_per_Å2": 34.3, "exfoliation_energy_meV_per_atom": 56, "exfoliation_energy_without_relaxing_the_layer_meV_per_Å2": 43.2, "layer_band_gap_eV": 4.88, "layer_gap_is_direct": null, "layer_least_direct_gap_eV": 4.95, "layer_least_direct_gap_at": "a point near k = (0, 0.25)", "layer_band_gap_hse06_eV": 5.56, "layer_ionisation_energy_eV": 5.74, "layer_electron_affinity_eV": 0.86, "layer_magnetic_order": "none", "layer_thickness_between_outermost_nuclei_Å": 7.45, "layer_strain_when_freed_percent": {"least": -2.8, "greatest": 0.0}, "layer_spacing_in_the_crystal_Å": 6.66, "shortest_contact_between_layers_Å": 1.75}, "structure": {"free_layer": {"layer_group_in_its_standard_setting": "p-1", "cell": {"a": 6.266, "b": 8.608, "gamma": 110.34}, "columns": ["element", "x", "y", "height_Å"], "atoms": [["Na", 0.9552, 0.3451, -1.243], ["Na", 0.0448, 0.6549, 1.243], ["Zn", 0.5784, 0.6386, -1.177], ["Zn", 0.0, 0.0, 0.0], ["Zn", 0.5, 0.0, 0.0], ["Zn", 0.4216, 0.3614, 1.177], ["H", 0.6079, 0.5351, -3.727], ["H", 0.4394, 0.6259, -3.469], ["H", 0.7241, 0.9355, -1.928], ["H", 0.2759, 0.0645, 1.928], ["H", 0.5606, 0.3741, 3.469], ["H", 0.3921, 0.4649, 3.727], ["S", 0.3774, 0.2496, -2.012], ["S", 0.0949, 0.7228, -1.828], ["S", 0.9051, 0.2772, 1.828], ["S", 0.6226, 0.7503, 2.012], ["O", 0.6001, 0.6402, -3.449], ["O", 0.2553, 0.6241, -1.923], ["O", 0.1304, 0.1434, -1.713], ["O", 0.5287, 0.1502, -1.666], ["O", 0.8768, 0.5903, -1.295], ["O", 0.701, 0.888, -1.041], ["O", 0.4301, 0.3852, -0.899], ["O", 0.1769, 0.835, -0.572], ["O", 0.8231, 0.165, 0.572], ["O", 0.5699, 0.6148, 0.899], ["O", 0.299, 0.112, 1.041], ["O", 0.1232, 0.4097, 1.295], ["O", 0.4713, 0.8498, 1.666], ["O", 0.8696, 0.8566, 1.713], ["O", 0.7447, 0.3759, 1.923], ["O", 0.3999, 0.3598, 3.449]], "relaxed_in": "r²SCAN+rVV10"}, "bulk_crystal": {"cell": {"a": 6.27, "b": 7.7, "c": 8.806, "alpha": 101.13, "beta": 109.45, "gamma": 111.83}, "sites": [["Na", "2i", 0.0752, 0.1803, 0.4154], ["Zn", "1a", 0, 0, 0], ["Zn", "1d", 0.5, 0, 0], ["Zn", "2i", 0.3171, 0.8287, 0.3053], ["H", "2i", 0.0476, 0.5517, 0.7649], ["H", "2i", 0.1147, 0.7159, 0.9928], ["H", "2i", 0.203, 0.4495, 0.2299], ["S", "2i", 0.2545, 0.2596, 0.8029], ["S", "2i", 0.432, 0.6923, 0.647], ["O", "2i", 0.0152, 0.8326, 0.3481], ["O", "2i", 0.0902, 0.5116, 0.203], ["O", "2i", 0.2137, 0.8565, 0.0695], ["O", "2i", 0.2304, 0.0819, 0.8696], ["O", "2i", 0.2923, 0.2587, 0.2364], ["O", "2i", 0.3148, 0.7393, 0.7667], ["O", "2i", 0.4148, 0.2602, 0.7065], ["O", "2i", 0.4709, 0.8584, 0.5692]], "relaxed_in": "r²SCAN+rVV10", "starting_structure": "a calculated one from the Materials Project"}}, "ground_state": {"method": "r²SCAN+rVV10", "program": "dft", "energy_above_hull_meV_per_atom": 88, "magnetic_order": "none"}, "notes_on_the_results": {"notes": ["The layer changes its shape when it's freed, with atoms moving by up to 0.7 Å.", "The layer's gap comes out indirect, with its valence top at k = (0, 0.5) and its conduction bottom at Γ, but by under 0.1 eV, too little for the method to settle.", "In HSE06, by the DFT code, at the same positions and without spin–orbit coupling, the layer's gap is 5.56 eV, indirect by 0.10 eV. The crystal's gap in HSE06 is 6.22 eV.", "The lowest empty level lies so near the vacuum's that it may be a diffuse state, which spreads out from the layer's faces. Its depth, and so the gap and the affinity, can depend much on the functional."]}, "run_times": {"this_property": ["r²SCAN+rVV10 single point, 23 runs (32 atoms): from 8 s to 12 s (both of those: 12 k-points, cell with vacuum) on 16 vCPUs (AMD EPYC), summing to 3.7 min.", "r²SCAN+rVV10 relaxation in a fixed cell, 10 runs (32 atoms): from 17 s (12 k-points, cell with vacuum, 7 steps) to 39 s (12 k-points, cell with vacuum, 13 steps) on 16 vCPUs (AMD EPYC), summing to 4.4 min.", "r²SCAN+rVV10 single point with band energies, 2 runs (32 atoms, 12 k-points, cell with vacuum): 29 s (bands at 43 k-points) and 36 s (bands at 49 k-points) on 16 vCPUs (AMD EPYC).", "HSE06 single point with band energies (32 atoms, 6 k-points, bands at 3 k-points, cell with vacuum): 32 s on 32 vCPUs (AMD EPYC).", "HSE06 single point with band energies (32 atoms, 3×3×3 k-mesh, bands at 5 k-points): 32 s on 16 vCPUs (AMD EPYC).", "Together these used 2.9 vCPU-hours."]}}